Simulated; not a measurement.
{"material": "amorphous Ta₁O₁.₈₂N₀.₄₅ on Ga₂AsP", "family": "amorphous insulators on silicon, germanium and other cubic channels", "design": {"channel": "Ga2AsP", "host": "Ta", "guest": null, "share": 0.1, "nitrogen": 0.2}, "what": "one periodic stack of amorphous Ta₁O₁.₈₂N₀.₄₅ and Ga₂AsP(001), with two interfaces", "formula": "Ga48Ta37As20N19O76P20", "method": "A stack is periodic, with two abrupt interfaces on Ga₂AsP(001), and has no native oxide, interlayer, hydrogen or fixed charge. Both of the channel's faces end in Ga. The insulator has just enough extra anions to take the electrons of the faces' cut bonds. The channel is an unstrained, ordered cell of eight atoms, and not a random alloy. The insulator was melted and quenched between the faces by the learned potential PET-MAD, with every mass set to 25 u, under restraints that keep the channel whole, its back bonds free of anions, the anions apart and the film unpolarised. Then r²SCAN relaxed it for up to about eight steps at one k-point, with the channel's inner planes held, and lined up the two sides by the potentials at their atoms. The insulator's edges are medians over 6 cells of the glass alone, which PET-MAD quenched and r²SCAN relaxed. They are from PBE0 with 1/ε∞ of exact exchange, in one snapshot of PET-MAD's zero-point and 300 K vibrations. The channel's edges are HSE06's at r²SCAN's lattice, with the valence edge raised as spin–orbit coupling raises r²SCAN's. The code is our DFT code, but for the channel's lattice and spin–orbit shift and the glass's ε∞, which are VASP's.", "check_against_measurements": {"summary": "This method failed its check, against internal photoemission from one group on 12 channels and photoemission from seven groups on silicon. Between channels, a change in the insulator's conduction edge over the channel's valence edge was 0.68 eV off (root mean square), where 0.5 was allowed and predicting no change gives 0.70. A change of insulator was 0.69 eV off for electrons, against 0.64, and 0.87 for holes, against 0.92. Without silica, both were about twice as far off as predicting no change. Against internal photoemission, the conduction edges of insulators other than silica lay 0.5 eV too low on silicon, on average, and 0.5 eV too high on germanium. Barriers for holes were 0.7 eV too high on average, and Al₂O₃'s and HfO₂'s on silicon 0.9 to 2.3 eV too high. Nine of the alloy channels weren't compared, SiGe among them. The channel's gap, which the barrier for electrons subtracts, is unchecked, as are the density, the permittivity and the bonds.", "properties": {}}, "caveats": ["The potential feels no long-range field, and it sets where the ions near the interface end up, and so the interface's dipole. Melting eight pairs again in r²SCAN moved their mean barriers by up to 0.7 eV, and the standard errors leave that out.", "A stack has a gap if r²SCAN gives it over 0.3 eV at its one k-point. The others are averaged in, and the mean is unsound if they are the majority.", "By our own rule, a cell is partly crystallised if its cations' strongest Bragg peak is over half a perfect crystal's. Glassy ones have 0.15 to 0.4 of it, and some lie between.", "The hybrid's gaps of these glasses can miss those of real films by about 2 eV either way. Silica's is 9.9 eV against a measured 8.9 (Afanas'ev and Stesmans, 2000)."], "this_stack": {"electron_barrier_ev": 0.674, "hole_barrier_ev": 1.685, "r2scan_gap_at_one_k_point_ev": 1.876}, "mean_of_all_stacks": {"electron_barrier_ev": 0.449, "hole_barrier_ev": 1.912, "percent_with_a_gap": 100.0}, "partly_crystallised": false, "strongest_bragg_peak_of_the_cations": 0.185, "mean_atom_of_the_channel_faces": {"bonds_to_insulator_anions": 1.812, "bonds_to_insulator_cations": 0.0, "bonds_along_the_face": 0.0, "share_with_under_four_bonds": 0.188}, "largest_force_left_ev_angstrom": 0.149, "quench_ps": 13.8, "structure_from_learned_potential": {"lattice_angstrom": [[11.115, 0.0, 0.0], [0.0, 11.115, 0.0], [0.0, 0.0, 32.818]], "sites_fractional": [["Ga", 0.0078, 0.9705, 0.4289], ["Ga", 0.2753, 0.2962, 0.4132], ["Ga", 0.966, 0.5026, 0.4295], ["Ga", 0.2856, 0.8002, 0.4239], ["Ga", 0.501, 0.0065, 0.4251], ["Ga", 0.7032, 0.2058, 0.4159], ["Ga", 0.4931, 0.4764, 0.4165], ["Ga", 0.7765, 0.7877, 0.429], ["P", 0.1059, 0.3838, 0.3847], ["As", 0.373, 0.1302, 0.3801], ["P", 0.1319, 0.8755, 0.3798], ["As", 0.3781, 0.6338, 0.3836], ["P", 0.6267, 0.3671, 0.3771], ["As", 0.8847, 0.1201, 0.3872], ["P", 0.6273, 0.8791, 0.3845], ["As", 0.8707, 0.6371, 0.3823], ["Ga", 0.0011, 0.2487, 0.3404], ["Ga", 0.2448, 0.004, 0.3381], ["Ga", 0.0081, 0.7494, 0.339], ["Ga", 0.2417, 0.507, 0.3412], ["Ga", 0.5022, 0.2473, 0.336], ["Ga", 0.7491, 0.0008, 0.341], ["Ga", 0.5098, 0.7534, 0.3401], ["Ga", 0.7498, 0.5043, 0.3389], ["P", 0.125, 0.125, 0.2964], ["As", 0.375, 0.375, 0.2964], ["P", 0.125, 0.625, 0.2964], ["As", 0.375, 0.875, 0.2964], ["P", 0.625, 0.125, 0.2964], ["As", 0.875, 0.375, 0.2964], ["P", 0.625, 0.625, 0.2964], ["As", 0.875, 0.875, 0.2964], ["Ga", 0.0044, 0.0, 0.254], ["Ga", 0.2456, 0.25, 0.254], ["Ga", 0.0044, 0.5, 0.254], ["Ga", 0.2456, 0.75, 0.254], ["Ga", 0.5044, 0.0, 0.254], ["Ga", 0.7456, 0.25, 0.254], ["Ga", 0.5044, 0.5, 0.254], ["Ga", 0.7456, 0.75, 0.254], ["P", 0.125, 0.375, 0.2117], ["As", 0.375, 0.125, 0.2117], ["P", 0.125, 0.875, 0.2117], ["As", 0.375, 0.625, 0.2117], ["P", 0.625, 0.375, 0.2117], ["As", 0.875, 0.125, 0.2117], ["P", 0.625, 0.875, 0.2117], ["As", 0.875, 0.625, 0.2117], ["Ga", 0.0044, 0.25, 0.1693], ["Ga", 0.2456, 0.0, 0.1693], ["Ga", 0.0044, 0.75, 0.1693], ["Ga", 0.2456, 0.5, 0.1693], ["Ga", 0.5044, 0.25, 0.1693], ["Ga", 0.7456, 0.0, 0.1693], ["Ga", 0.5044, 0.75, 0.1693], ["Ga", 0.7456, 0.5, 0.1693], ["P", 0.125, 0.125, 0.127], ["As", 0.375, 0.375, 0.127], ["P", 0.125, 0.625, 0.127], ["As", 0.375, 0.875, 0.127], ["P", 0.625, 0.125, 0.127], ["As", 0.875, 0.375, 0.127], ["P", 0.625, 0.625, 0.127], ["As", 0.875, 0.875, 0.127], ["Ga", 0.0083, 0.9916, 0.0825], ["Ga", 0.2424, 0.2465, 0.0845], ["Ga", 0.0013, 0.5083, 0.0847], ["Ga", 0.2507, 0.7468, 0.0842], ["Ga", 0.4961, 0.004, 0.0843], ["Ga", 0.744, 0.2505, 0.0875], ["Ga", 0.5055, 0.5044, 0.0862], ["Ga", 0.7517, 0.749, 0.0816], ["P", 0.1268, 0.3825, 0.0465], ["As", 0.3643, 0.1206, 0.0396], ["P", 0.135, 0.8613, 0.0383], ["As", 0.3822, 0.6231, 0.0417], ["P", 0.6262, 0.3789, 0.0472], ["As", 0.8677, 0.1231, 0.0445], ["P", 0.6193, 0.8786, 0.0405], ["As", 0.8919, 0.6339, 0.0353], ["Ga", 0.987, 0.2722, 0.0105], ["Ga", 0.2658, 0.9686, 0.9937], ["Ga", 0.076, 0.7065, 0.9893], ["Ga", 0.2676, 0.4771, 0.0012], ["Ga", 0.4861, 0.2739, 0.006], ["Ga", 0.6884, 0.0556, 0.0107], ["Ga", 0.4882, 0.7652, 0.9985], ["Ga", 0.7701, 0.476, 0.0073], ["N", 0.5233, 0.7949, 0.7129], ["O", 0.7497, 0.4987, 0.8794], ["Ta", 0.3493, 0.1536, 0.847], ["O", 0.0775, 0.8783, 0.8397], ["Ta", 0.1746, 0.1165, 0.624], ["Ta", 0.827, 0.3762, 0.9202], ["O", 0.1776, 0.1417, 0.681], ["O", 0.6892, 0.2856, 0.9121], ["N", 0.4901, 0.0161, 0.7415], ["O", 0.3084, 0.5691, 0.5093], ["Ta", 0.5908, 0.1392, 0.7687], ["Ta", 0.0387, 0.0921, 0.7112], ["N", 0.8974, 0.1023, 0.6702], ["Ta", 0.1363, 0.8845, 0.902], ["Ta", 0.6335, 0.6708, 0.7453], ["O", 0.3197, 0.3003, 0.8244], ["Ta", 0.5949, 0.9471, 0.6882], ["O", 0.0632, 0.8046, 0.9441], ["O", 0.5232, 0.3011, 0.7582], ["Ta", 0.7617, 0.5356, 0.6559], ["N", 0.6446, 0.8281, 0.5634], ["O", 0.0583, 0.2485, 0.6159], ["Ta", 0.1599, 0.6449, 0.5044], ["N", 0.063, 0.0486, 0.7663], ["O", 0.5505, 0.9018, 0.8624], ["O", 0.1736, 0.5982, 0.8031], ["O", 0.8164, 0.6081, 0.5469], ["N", 0.3763, 0.9211, 0.4523], ["O", 0.0458, 0.7936, 0.7689], ["Ta", 0.4579, 0.4823, 0.5074], ["Ta", 0.9348, 0.6539, 0.5831], ["O", 0.8412, 0.8976, 0.8439], ["O", 0.5073, 0.1416, 0.8178], ["O", 0.3725, 0.852, 0.9687], ["O", 0.6939, 0.3869, 0.5288], ["O", 0.6833, 0.0003, 0.7938], ["O", 0.84, 0.4299, 0.8022], ["O", 0.1794, 0.714, 0.8823], ["Ta", 0.9412, 0.7771, 0.8116], ["O", 0.0195, 0.9239, 0.6901], ["O", 0.2781, 0.034, 0.8137], ["O", 0.8136, 0.7342, 0.9356], ["Ta", 0.913, 0.2836, 0.7844], ["N", 0.7537, 0.8868, 0.6831], ["Ta", 0.8788, 0.0569, 0.8669], ["O", 0.035, 0.0282, 0.6057], ["O", 0.6252, 0.1399, 0.5553], ["O", 0.2263, 0.4889, 0.8673], ["O", 0.2165, 0.1653, 0.8836], ["O", 0.8017, 0.0099, 0.6027], ["N", 0.4074, 0.736, 0.5991], ["O", 0.7196, 0.5046, 0.9538], ["O", 0.2589, 0.8963, 0.546], ["O", 0.6029, 0.1208, 0.4467], ["O", 0.4634, 0.0024, 0.5599], ["Ta", 0.6672, 0.858, 0.8239], ["Ta", 0.6957, 0.6469, 0.9186], ["Ta", 0.7237, 0.5453, 0.4966], ["O", 0.4246, 0.6984, 0.8809], ["O", 0.8712, 0.3594, 0.9794], ["O", 0.756, 0.3952, 0.6897], ["Ta", 0.8903, 0.9224, 0.6528], ["O", 0.1438, 0.3402, 0.9311], ["Ta", 0.2155, 0.4348, 0.8049], ["N", 0.9012, 0.1681, 0.8254], ["O", 0.7509, 0.6269, 0.7078], ["N", 0.5551, 0.5694, 0.5436], ["O", 0.737, 0.0664, 0.8965], ["O", 0.0749, 0.1653, 0.9817], ["O", 0.317, 0.7971, 0.8056], ["Ta", 0.7908, 0.2275, 0.6969], ["O", 0.6563, 0.1161, 0.7033], ["O", 0.9383, 0.6315, 0.8369], ["Ta", 0.422, 0.8659, 0.7541], ["O", 0.7089, 0.4449, 0.6105], ["O", 0.8494, 0.2372, 0.5622], ["N", 0.0809, 0.655, 0.555], ["O", 0.3946, 0.5343, 0.8155], ["O", 0.3282, 0.1185, 0.5103], ["Ta", 0.2959, 0.6666, 0.8415], ["O", 0.3036, 0.1739, 0.5915], ["Ta", 0.4427, 0.1843, 0.5556], ["N", 0.5713, 0.5086, 0.4654], ["Ta", 0.9107, 0.1621, 0.6082], ["O", 0.3659, 0.3956, 0.4431], ["N", 0.9496, 0.244, 0.7266], ["O", 0.558, 0.7207, 0.9465], ["O", 0.9631, 0.4924, 0.9088], ["N", 0.6009, 0.166, 0.9805], ["O", 0.8397, 0.466, 0.4647], ["Ta", 0.1288, 0.4972, 0.9154], ["O", 0.7632, 0.234, 0.633], ["O", 0.5561, 0.967, 0.935], ["O", 0.9141, 0.7974, 0.6109], ["O", 0.3108, 0.9147, 0.8901], ["O", 0.3832, 0.3768, 0.9816], ["N", 0.7766, 0.733, 0.7883], ["Ta", 0.5668, 0.6909, 0.5853], ["N", 0.0146, 0.02, 0.8996], ["Ta", 0.5959, 0.132, 0.9227], ["Ta", 0.7647, 0.5692, 0.8238], ["O", 0.2536, 0.9598, 0.6311], ["O", 0.6529, 0.6523, 0.6348], ["O", 0.3005, 0.4266, 0.7551], ["O", 0.7469, 0.2292, 0.7596], ["O", 0.072, 0.3509, 0.7971], ["O", 0.453, 0.1677, 0.8961], ["O", 0.0746, 0.5548, 0.4681], ["O", 0.7302, 0.6959, 0.4726], ["O", 0.9328, 0.241, 0.9094], ["Ta", 0.4533, 0.8477, 0.9093], ["N", 0.5325, 0.959, 0.6336], ["O", 0.6849, 0.7039, 0.862], ["O", 0.2609, 0.8957, 0.7379], ["O", 0.9155, 0.5584, 0.6322], ["N", 0.1675, 0.5763, 0.9671], ["O", 0.518, 0.2913, 0.5941], ["Ta", 0.0969, 0.1629, 0.9253], ["O", 0.1945, 0.7854, 0.4747], ["O", 0.8928, 0.8795, 0.4507], ["N", 0.6251, 0.5429, 0.7892], ["O", 0.5463, 0.7841, 0.79], ["O", 0.1937, 0.0112, 0.9451], ["O", 0.1179, 0.0246, 0.4678], ["Ta", 0.3628, 0.8955, 0.5932], ["Ta", 0.4709, 0.4585, 0.7677], ["Ta", 0.6349, 0.9805, 0.5857], ["O", 0.5038, 0.5601, 0.724], ["Ta", 0.1626, 0.9275, 0.7855], ["O", 0.4384, 0.3181, 0.5205], ["Ta", 0.6886, 0.3066, 0.5776], ["Ta", 0.2611, 0.9761, 0.4931]]}, "structure_after_r2scan": {"lattice_angstrom": [[11.115, 0.0, 0.0], [0.0, 11.115, 0.0], [0.0, 0.0, 32.818]], "sites_fractional": [["Ga", 0.0077, 0.9699, 0.4288], ["Ga", 0.2731, 0.2933, 0.4141], ["Ga", 0.9658, 0.4988, 0.4287], ["Ga", 0.284, 0.7978, 0.4232], ["Ga", 0.5014, 0.0046, 0.4246], ["Ga", 0.7048, 0.2074, 0.4163], ["Ga", 0.4924, 0.4738, 0.4164], ["Ga", 0.777, 0.7844, 0.4279], ["P", 0.106, 0.3815, 0.3843], ["As", 0.372, 0.1296, 0.3802], ["P", 0.1311, 0.8747, 0.3794], ["As", 0.3773, 0.6324, 0.3838], ["P", 0.6266, 0.3662, 0.3767], ["As", 0.8844, 0.12, 0.3872], ["P", 0.6273, 0.8769, 0.3841], ["As", 0.8713, 0.635, 0.3817], ["Ga", 0.001, 0.2473, 0.3401], ["Ga", 0.2442, 0.0034, 0.338], ["Ga", 0.0076, 0.7488, 0.3389], ["Ga", 0.2414, 0.5058, 0.3412], ["Ga", 0.5017, 0.2464, 0.3361], ["Ga", 0.7483, 0.0005, 0.3411], ["Ga", 0.5092, 0.7523, 0.34], ["Ga", 0.7492, 0.5037, 0.3387], ["P", 0.125, 0.125, 0.2964], ["As", 0.375, 0.375, 0.2964], ["P", 0.125, 0.625, 0.2964], ["As", 0.375, 0.875, 0.2964], ["P", 0.625, 0.125, 0.2964], ["As", 0.875, 0.375, 0.2964], ["P", 0.625, 0.625, 0.2964], ["As", 0.875, 0.875, 0.2964], ["Ga", 0.0044, 0.0, 0.254], ["Ga", 0.2456, 0.25, 0.254], ["Ga", 0.0044, 0.5, 0.254], ["Ga", 0.2456, 0.75, 0.254], ["Ga", 0.5044, 0.0, 0.254], ["Ga", 0.7456, 0.25, 0.254], ["Ga", 0.5044, 0.5, 0.254], ["Ga", 0.7456, 0.75, 0.254], ["P", 0.125, 0.375, 0.2117], ["As", 0.375, 0.125, 0.2117], ["P", 0.125, 0.875, 0.2117], ["As", 0.375, 0.625, 0.2117], ["P", 0.625, 0.375, 0.2117], ["As", 0.875, 0.125, 0.2117], ["P", 0.625, 0.875, 0.2117], ["As", 0.875, 0.625, 0.2117], ["Ga", 0.0044, 0.25, 0.1693], ["Ga", 0.2456, 0.0, 0.1693], ["Ga", 0.0044, 0.75, 0.1693], ["Ga", 0.2456, 0.5, 0.1693], ["Ga", 0.5044, 0.25, 0.1693], ["Ga", 0.7456, 0.0, 0.1693], ["Ga", 0.5044, 0.75, 0.1693], ["Ga", 0.7456, 0.5, 0.1693], ["P", 0.125, 0.125, 0.127], ["As", 0.375, 0.375, 0.127], ["P", 0.125, 0.625, 0.127], ["As", 0.375, 0.875, 0.127], ["P", 0.625, 0.125, 0.127], ["As", 0.875, 0.375, 0.127], ["P", 0.625, 0.625, 0.127], ["As", 0.875, 0.875, 0.127], ["Ga", 0.0096, 0.9903, 0.0823], ["Ga", 0.2441, 0.2439, 0.0842], ["Ga", 0.0029, 0.5064, 0.0845], ["Ga", 0.2508, 0.7456, 0.0836], ["Ga", 0.4973, 0.0035, 0.084], ["Ga", 0.7451, 0.2484, 0.087], ["Ga", 0.5066, 0.5032, 0.0859], ["Ga", 0.7516, 0.7483, 0.0816], ["P", 0.1286, 0.3803, 0.0459], ["As", 0.3646, 0.117, 0.0384], ["P", 0.1324, 0.858, 0.0375], ["As", 0.3813, 0.6195, 0.0408], ["P", 0.625, 0.3748, 0.0464], ["As", 0.8701, 0.1215, 0.0435], ["P", 0.6206, 0.8788, 0.0401], ["As", 0.8899, 0.6291, 0.0346], ["Ga", 0.9911, 0.2689, 0.0089], ["Ga", 0.2652, 0.9629, 0.9928], ["Ga", 0.0694, 0.7005, 0.9886], ["Ga", 0.2666, 0.4738, 0.9991], ["Ga", 0.4856, 0.2712, 0.0042], ["Ga", 0.6915, 0.0548, 0.0093], ["Ga", 0.4887, 0.7634, 0.9989], ["Ga", 0.77, 0.469, 0.006], ["N", 0.5242, 0.7906, 0.7122], ["O", 0.7488, 0.4939, 0.8785], ["Ta", 0.3557, 0.1525, 0.8452], ["O", 0.0886, 0.8634, 0.8403], ["Ta", 0.1802, 0.1046, 0.6241], ["Ta", 0.8283, 0.3712, 0.9189], ["O", 0.1819, 0.1317, 0.6809], ["O", 0.6967, 0.2762, 0.9067], ["N", 0.4932, 0.0116, 0.7407], ["O", 0.3062, 0.5609, 0.5094], ["Ta", 0.5957, 0.1356, 0.7672], ["Ta", 0.0426, 0.0845, 0.7113], ["N", 0.8995, 0.0944, 0.6699], ["Ta", 0.1381, 0.8767, 0.902], ["Ta", 0.6408, 0.6706, 0.7448], ["O", 0.3232, 0.2951, 0.8206], ["Ta", 0.596, 0.9421, 0.6878], ["O", 0.059, 0.7999, 0.9433], ["O", 0.5289, 0.2983, 0.7569], ["Ta", 0.764, 0.5297, 0.6557], ["N", 0.6507, 0.8191, 0.5627], ["O", 0.0649, 0.2389, 0.6156], ["Ta", 0.1593, 0.6401, 0.5036], ["N", 0.0709, 0.0456, 0.7665], ["O", 0.5545, 0.8942, 0.8627], ["O", 0.1775, 0.595, 0.8019], ["O", 0.8121, 0.6048, 0.5467], ["N", 0.377, 0.9171, 0.4511], ["O", 0.0473, 0.7937, 0.7688], ["Ta", 0.4559, 0.4755, 0.5071], ["Ta", 0.9316, 0.651, 0.5826], ["O", 0.8493, 0.9002, 0.8434], ["O", 0.5119, 0.1387, 0.8162], ["O", 0.3705, 0.8439, 0.9684], ["O", 0.6985, 0.3811, 0.5288], ["O", 0.6879, 0.0005, 0.7942], ["O", 0.8437, 0.424, 0.8019], ["O", 0.1802, 0.6928, 0.8846], ["Ta", 0.9448, 0.7746, 0.8119], ["O", 0.0222, 0.9166, 0.6904], ["O", 0.285, 0.026, 0.8141], ["O", 0.8166, 0.7193, 0.9372], ["Ta", 0.917, 0.2791, 0.7835], ["N", 0.7537, 0.8799, 0.6842], ["Ta", 0.8823, 0.0639, 0.8692], ["O", 0.0389, 0.0201, 0.6054], ["O", 0.6302, 0.1327, 0.5545], ["O", 0.2317, 0.4799, 0.8646], ["O", 0.226, 0.1628, 0.8829], ["O", 0.8046, 0.0041, 0.603], ["N", 0.4125, 0.7301, 0.5976], ["O", 0.7175, 0.4933, 0.9521], ["O", 0.2645, 0.8916, 0.5455], ["O", 0.6044, 0.1185, 0.4454], ["O", 0.4709, 0.9937, 0.5582], ["Ta", 0.6749, 0.858, 0.8246], ["Ta", 0.696, 0.64, 0.9182], ["Ta", 0.7236, 0.5408, 0.4955], ["O", 0.4316, 0.6877, 0.8807], ["O", 0.873, 0.3541, 0.9775], ["O", 0.7589, 0.3897, 0.6897], ["Ta", 0.891, 0.9164, 0.6538], ["O", 0.1432, 0.3401, 0.9271], ["Ta", 0.2194, 0.4324, 0.8021], ["N", 0.9012, 0.1648, 0.8247], ["O", 0.7576, 0.6215, 0.7076], ["N", 0.5546, 0.564, 0.5425], ["O", 0.7392, 0.0503, 0.8994], ["O", 0.0817, 0.1643, 0.9799], ["O", 0.3242, 0.7872, 0.8057], ["Ta", 0.7944, 0.2226, 0.6962], ["O", 0.6568, 0.1122, 0.7024], ["O", 0.9405, 0.6261, 0.836], ["Ta", 0.4261, 0.8605, 0.7544], ["O", 0.7051, 0.4402, 0.6106], ["O", 0.8536, 0.2275, 0.5618], ["N", 0.0761, 0.6499, 0.5538], ["O", 0.399, 0.5297, 0.8146], ["O", 0.334, 0.1121, 0.5089], ["Ta", 0.3007, 0.6574, 0.8424], ["O", 0.3097, 0.1595, 0.5911], ["Ta", 0.4478, 0.1751, 0.5547], ["N", 0.5719, 0.5013, 0.4652], ["Ta", 0.9166, 0.1556, 0.6079], ["O", 0.3652, 0.3935, 0.4427], ["N", 0.9538, 0.2384, 0.7251], ["O", 0.561, 0.7189, 0.9468], ["O", 0.9639, 0.4831, 0.9054], ["N", 0.6053, 0.1664, 0.9787], ["O", 0.8376, 0.4607, 0.4629], ["Ta", 0.1288, 0.5004, 0.9122], ["O", 0.7715, 0.2322, 0.6325], ["O", 0.5465, 0.9672, 0.9347], ["O", 0.9141, 0.7938, 0.6116], ["O", 0.3112, 0.8973, 0.8893], ["O", 0.383, 0.3743, 0.9793], ["N", 0.7814, 0.7327, 0.7878], ["Ta", 0.5718, 0.6827, 0.5851], ["N", 0.0265, 0.0168, 0.8956], ["Ta", 0.5993, 0.1284, 0.9216], ["Ta", 0.7707, 0.565, 0.8238], ["O", 0.256, 0.9471, 0.6309], ["O", 0.6563, 0.6491, 0.6352], ["O", 0.3075, 0.4282, 0.7527], ["O", 0.7523, 0.2235, 0.7584], ["O", 0.0764, 0.3471, 0.7941], ["O", 0.4601, 0.1707, 0.8937], ["O", 0.0743, 0.5517, 0.4668], ["O", 0.7314, 0.6903, 0.4711], ["O", 0.9336, 0.2278, 0.9076], ["Ta", 0.4562, 0.8393, 0.9096], ["N", 0.5348, 0.9523, 0.6325], ["O", 0.695, 0.7016, 0.8618], ["O", 0.2643, 0.8896, 0.7384], ["O", 0.916, 0.5501, 0.6307], ["N", 0.1613, 0.5705, 0.966], ["O", 0.5226, 0.2832, 0.5927], ["Ta", 0.1035, 0.1617, 0.9235], ["O", 0.1947, 0.782, 0.4743], ["O", 0.892, 0.8778, 0.4494], ["N", 0.6315, 0.5427, 0.7883], ["O", 0.5558, 0.7847, 0.7892], ["O", 0.1967, 0.0056, 0.9434], ["O", 0.1198, 0.0215, 0.4675], ["Ta", 0.3692, 0.8902, 0.593], ["Ta", 0.4774, 0.4565, 0.7664], ["Ta", 0.64, 0.9719, 0.5849], ["O", 0.5122, 0.5583, 0.7233], ["Ta", 0.1678, 0.9218, 0.7859], ["O", 0.4413, 0.3109, 0.52], ["Ta", 0.6929, 0.3006, 0.5774], ["Ta", 0.2628, 0.9708, 0.4925]]}, "definitions": "The barrier for holes is the channel's valence edge less the insulator's, and that for electrons is the insulator's conduction edge less the channel's. By our own rule, the glass's valence edge passes over one filled level for every 20 anions, which in oxides usually puts it 0.2 to 0.7 eV under the highest, and with nitrogen can put it further. Its conduction edge passes over up to as many empty levels that are spread over fewer than ten atoms.", "run_times": ["r²SCAN and HSE06 on the channel's crystal in our DFT code (8 atoms): 49 s on 16 vCPUs (AMD EPYC).", "melt, quench and vibrations of the glass with PET-MAD, 6 runs (98 atoms): 875 to 1,927 s each on 4 vCPUs (AMD EPYC, Intel Xeon).", "r²SCAN relaxation of the glass in our DFT code, 6 runs (98 atoms): 231 to 606 s each on 16 vCPUs (AMD EPYC, Intel Xeon).", "levels of the glass in our DFT code, once with HSE06 and twice with dielectric-dependent PBE0, 6 runs (98 atoms): 158 to 317 s each on 16 vCPUs (AMD EPYC).", "melt and quench of the insulator on the channel with PET-MAD, 10 runs (220 atoms): 683 to 1,591 s each on 16 vCPUs (AMD EPYC, Intel Xeon).", "r²SCAN relaxation of the stack in our DFT code, 10 runs (220 atoms): 181 to 378 s each on 16 vCPUs (AMD EPYC, Intel Xeon)."]}